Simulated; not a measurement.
{"formula": "Ga6Al7", "space_group": "C2/m", "property": "plasma frequency and Fermi velocity", "method": {"name": "r²SCAN", "program": "The DFT code and BoltzTraP2 26.3.1", "known_error": "In our tests on 28 metals, its plasma frequencies missed the measured ones by 13% in the median and were mostly too high, most of all in the magnets Fe and FeSn, at 1.7 and 2.6 times the measured."}, "notes": ["BoltzTraP2 interpolated the bands from 15951 irreducible k-points. The sums over the Fermi surface are at 300 K, without spin–orbit coupling. The plasma frequency is Drude's, unscreened. All electrons are taken to have one mean free path λ, which isn't calculated. Correlations that make electrons heavier are left out."], "structure": {"cell": {"a": 9.503, "b": 5.391, "c": 9.656, "beta": 112.63}, "sites": [["Ga", "4i", 0.1432, 0, 0.4968], ["Ga", "4i", 0.3639, 0, 0.0253], ["Ga", "4i", 0.4393, 0, 0.3469], ["Al", "2a", 0, 0, 0], ["Al", "4i", 0.108, 0, 0.7735], ["Al", "8j", 0.156, 0.2512, 0.2584]], "relaxed_in": "r²SCAN", "starting_structure": "a calculated one from the Alexandria database"}, "values": {"plasma_frequency_eV": 8.82, "rms_fermi_velocity_1e5_m_per_s": 11.7, "resistivity_times_mean_free_path_1e-16_ohm_m2": 7.71, "lowest_plasma_frequency_eV": 8.16, "highest_plasma_frequency_eV": 9.28, "resistivity_times_mean_free_path_along_best_axis_1e-16_ohm_m2": 7.16, "resistivity_times_mean_free_path_along_worst_axis_1e-16_ohm_m2": 8.65}, "ground_state": {"method": "r²SCAN", "program": "dft", "energy_above_hull_meV_per_atom": 143, "magnetic_order": "none"}, "notes_on_the_results": {"notes": ["The plasma frequency is 9.28 eV along b, 8.97 at 9° from a and 8.16 at 9° from the normal to the ab plane, with a root mean square of 8.82. On their own k-mesh, these sums have 0.38 states per eV and atom at the Fermi level.", "The resistivity times λ is 7.16 × 10⁻¹⁶ Ω m² along b, 7.48 at 11° from a and 8.65 at 11° from the normal to the ab plane, with a harmonic mean of 7.71."]}, "run_times": {"this_property": ["r²SCAN single point with band energies, 23 runs (13 atoms, 192 k-points): from 10 s (bands at 104 k-points) to 38 s (bands at 1,772 k-points) on 16 vCPUs (AMD EPYC), summing to 11 min.", "BoltzTraP2, band interpolation and Boltzmann transport, 4 runs (13 atoms, 11 bands): from 12 s (270 irreducible k-points) to 35 s (1,957 irreducible k-points) on 4 vCPUs (AMD EPYC), summing to 81 s.", "BoltzTraP2, band interpolation and Boltzmann transport, 2 runs (13 atoms, 11 bands): 95 s (5,601 irreducible k-points) and 16 min (15,951 irreducible k-points) on 32 vCPUs (AMD EPYC).", "Together these used 12 vCPU-hours."]}}